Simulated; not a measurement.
{"formula": "CuCmOTe", "space_group": "P4/nmm", "property": "relaxed structure and formation energy", "method": {"name": "r²SCAN", "program": "dft", "known_error": "On compounds of Pa to Cm in our tests, with or without rVV10, it missed over 50 measured formation enthalpies by 0.07 to 0.08 eV per atom and 147 volumes by 2.2% on average."}, "notes": ["DFT took every step of the relaxation. No distortion of lower symmetry was looked for, except any that an order of spins or orbitals brings, so the crystal may be unstable against one.", "The values with spin–orbit coupling rest on a further run, with no atom moved and the spins started along c. All the others leave it out. With Pa to Cm we haven't tested the coupling's effect on the formation energy against measurement, and it can differ much between functionals and between programs.", "The hull is built from a list of measured and predicted phases of these elements, in the same method. Most of those were relaxed by a learned potential and then loosely by DFT, which in a few left the potential's cell as it was.", "In our tests the cohesive energies of 22 transition metals missed by 0.4 eV per atom on average, and a compound carries its elements' errors in proportion.", "In our tests the cohesive energies of Th to Cm missed by up to 1 eV per atom.", "The density takes Cm's mass number as 247.", "Our list of phases has no other structure of this formula, so none was compared.", "Nearly all the compounds of Cm from which the hull is built are copies of like elements' compounds, so a missing competing phase is likelier than usual.", "Curium has no stable isotope, so this crystal is radioactive.", "The gap in r²SCAN is typically 20 to 30% too narrow, by our tests.", "With spin–orbit coupling a gap in r²SCAN is usually too narrow, so it needn't be nearer the real one than the gap without.", "r²SCAN can choose the wrong magnetic order, or give one to a crystal that really has none."], "values": {"formation_energy_eV_per_atom": -1.91, "energy_above_hull_meV_per_atom": 26, "cohesive_energy_eV_per_atom": 5.11, "band_gap_eV": 1.53, "gap_is_direct": true, "least_direct_gap_eV": 1.53, "density_g_per_cm3": 9.75, "volume_Å3_per_atom": 19.34, "magnetic_order": "antiferromagnetic", "kind_of_order_is_decided_in_this_method": true, "net_moment_μB_per_formula_unit": 0.0, "formation_energy_with_spin_orbit_eV_per_atom": -1.888, "band_gap_with_spin_orbit_eV": 1.31, "dimensions_of_bonding": 3, "is_polar": false, "nearest_neighbours_Å": {"Cm–O": 2.34, "Cu–Te": 2.65}, "neighbours": {"Cu": "4 Te at 2.65 Å and 4 Cu at 2.87 Å [CuTe₄ tetrahedron, angles 100 to 114°]", "Cm": "4 O at 2.34 Å and 4 Te at 3.41 Å [CmO₄Te₄ square antiprism]", "O": "4 Cm at 2.34 Å", "Te": "4 Cu at 2.65 Å and 4 Cm at 3.41 Å"}, "shortest_distances_of_other_pairs_Å": {"Cm–Cm": 3.69}, "lowest_mixture_of_other_formulas": [{"formula": "Cm2O2Te", "space_group": "I4/mmm", "share_of_atoms": 0.625, "formation_energy_eV_per_atom": -3.053, "structure_is_by_analogy": true}, {"formula": "Cu7Te4", "space_group": "P-3m1", "share_of_atoms": 0.344, "formation_energy_eV_per_atom": -0.081, "structure_is_from": "OQMD"}, {"formula": "Cu", "share_of_atoms": 0.031}], "energy_above_that_mixture_meV_per_atom": 26}, "structure": {"origin_choice": 2, "cell": {"a": 4.061, "c": 9.384}, "sites": [["Cu", "2a", 0.75, 0.25, 0], ["Cm", "2c", 0.25, 0.25, 0.3769], ["O", "2b", 0.75, 0.25, 0.5], ["Te", "2c", 0.25, 0.25, 0.8194]], "relaxed_in": "r²SCAN", "before_relaxation": {"source": "a guess, made by putting other elements into another crystal's structure, with its cell estimated from like compounds, by learned potentials and a fit to DFT's volumes", "space_group": "P4/nmm", "origin_choice": 2, "cell": {"a": 4.07, "c": 9.309}, "sites": [["Cu", "2a", 0.75, 0.25, 0], ["Cm", "2c", 0.25, 0.25, 0.3767], ["O", "2b", 0.75, 0.25, 0.5], ["Te", "2c", 0.25, 0.25, 0.8205]]}}, "notes_on_the_results": {"notes": ["Through its 4 Te, Cu shares edges with 4 Cu and 4 Cm, and corners with 4 Cu (Cu–Te–Cu 100°) and 8 Cm. Through its 4 O and 4 Te, Cm shares faces with 4 Cm, edges with 4 Cu and 4 Cm, and corners with 8 Cu and 4 Cm.", "The formation energy is relative to fcc Cu, antiferromagnetic distorted double hcp Cm, O₂ molecules and trigonal Te.", "The relaxed crystal is itself among the listed phases, one built by analogy with a form of NdCuOTe.", "The band gap is direct, at Γ."]}, "run_times": {"relaxation_and_ground_state": ["r²SCAN single point, 11 runs (spin-polarised): from 17 s (8 atoms, 75 k-points, light settings) to 86 s (8 atoms, 256 k-points) on 4 vCPUs, summing to 7.2 min.", "r²SCAN relaxation, 2 runs (8 atoms, 64 k-points, spin-polarised): 1.8 min (6 steps) and 2.2 min (7 steps) on 4 vCPUs (Intel Xeon).", "r²SCAN single point with band energies, 3 runs (8 atoms, spin-polarised): from 41 s (75 k-points, bands at 11 k-points) to 2.2 min (256 k-points, bands at 58 k-points) on 4 vCPUs (Intel Xeon), summing to 4.2 min.", "r²SCAN+SOC single point with band energies (8 atoms, 75 k-points, bands at 11 k-points): 2.2 min on 4 vCPUs (Intel Xeon).", "r²SCAN+SOC single point with band energies (8 atoms, 75 k-points, with a search for the band edges over many further k-points): 3.7 min on 16 vCPUs (Intel Xeon).", "Together these used 2.2 vCPU-hours."]}}